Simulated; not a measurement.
{"formula": "YNi4Cu8", "space_group": "I4/mmm", "property": "relaxed structure and formation energy", "method": {"name": "r²SCAN", "program": "dft", "known_error": "On alloys and other crystals with few anions or none in our tests, it missed measured formation enthalpies by 0.05 eV per atom and volumes by 1.5% on average. Its competing phases and elements may have used any of our builds. Put on one zero, their energies agreed within 0.13 meV per atom in nine of ten, but about one magnetic run in fifty ended in another state."}, "notes": ["A learned potential took the relaxation's first steps, and DFT finished it. No distortion of lower symmetry was looked for, except any that an order of spins or orbitals brings, so the crystal may be unstable against one.", "The hull is built from a list of measured and predicted phases of these elements, in the same method. Most of those were relaxed by a learned potential and then loosely by DFT, which in a few left the potential's cell as it was.", "In our tests the cohesive energies of 22 transition metals missed by 0.4 eV per atom on average, and a compound carries its elements' errors in proportion.", "The states at the Fermi level are averaged over about 0.1 eV.", "A label such as Cu1 counts that element's sites, in the structure's order.", "The formation energy is relative to hcp Y (ferromagnetic in r²SCAN, unlike the real metal; the moments lower that metal by about 40 meV per Y atom), ferromagnetic fcc Ni and fcc Cu.", "Our list of phases has no other structure of this formula, so none was compared."], "values": {"formation_energy_eV_per_atom": -0.092, "energy_above_hull_meV_per_atom": 35, "cohesive_energy_eV_per_atom": 4.24, "band_gap_eV": 0.0, "states_at_fermi_level_per_eV_per_atom": 0.48, "unenhanced_sommerfeld_coefficient_mJ_per_K2_per_mol_of_atoms": 1.13, "density_g_per_cm3": 8.54, "volume_Å3_per_atom": 12.45, "magnetic_order": "none", "dimensions_of_bonding": 3, "is_polar": false, "nearest_neighbours_Å": {"Ni–Ni": 2.38, "Ni–Cu": 2.39, "Cu–Cu": 2.44, "Y–Cu": 2.91}, "neighbours": {"Y": "12 Cu (4 at 2.91 and 8 at 3.01 Å) and 8 Ni at 3.15 Å", "Ni": "2 Ni at 2.38 Å, 8 Cu (4 at 2.39 and 4 at 2.53 Å) and 2 Y at 3.15 Å [icosahedron]", "Cu1": "9 Cu (5 at 2.44 to 2.60 and 4 at 2.94 Å), 4 Ni at 2.53 Å and 1 Y at 2.91 Å", "Cu2": "4 Ni at 2.39 Å, 6 Cu (2 at 2.58, 2 at 2.60 and 2 at 2.62 Å) and 2 Y at 3.01 Å [distorted icosahedron]"}, "lowest_mixture_of_other_formulas": [{"formula": "Cu", "share_of_atoms": 0.538}, {"formula": "YNi5", "space_group": "P6/mmm", "share_of_atoms": 0.308, "formation_energy_eV_per_atom": -0.292, "structure_is_from": "the Materials Project"}, {"formula": "YNi2Cu3", "space_group": "P6/mmm", "share_of_atoms": 0.154, "formation_energy_eV_per_atom": -0.243, "structure_is_by_analogy": true}], "energy_above_that_mixture_meV_per_atom": 35}, "structure": {"cell": {"a": 8.255, "c": 4.751}, "sites": [["Y", "2a", 0, 0, 0], ["Ni", "8f", 0.25, 0.25, 0.25], ["Cu", "8i", 0.3521, 0, 0], ["Cu", "8j", 0.2759, 0.5, 0]], "relaxed_in": "r²SCAN", "before_relaxation": {"source": "a calculated one from the Alexandria database", "space_group": "I4/mmm", "cell": {"a": 8.333, "c": 4.836}, "sites": [["Y", "2a", 0, 0, 0], ["Ni", "8f", 0.25, 0.25, 0.25], ["Cu", "8i", 0.3508, 0, 0], ["Cu", "8j", 0.277, 0.5, 0]]}}, "notes_on_the_results": {"notes": ["The relaxed crystal is itself among the listed phases, one from Alexandria.", "No lower state came from starting with parallel or opposed spins."]}, "run_times": {"relaxation_and_ground_state": ["The learned potential PET-OMat, first guess at the structure, which DFT may not use (13 atoms): 11 s on 4 vCPUs (AMD EPYC).", "r²SCAN single point, 11 runs: from 7 s (13 atoms, 256 k-points, light settings) to 56 s (26 atoms, 90 k-points, spin-polarised, light settings) on 4 vCPUs, summing to 4.0 min.", "r²SCAN single point (26 atoms, 128 k-points, spin-polarised, light settings): 62 s on 16 vCPUs (Intel Xeon).", "r²SCAN relaxation, 2 runs (13 atoms): 42 s (256 k-points, 6 steps) and 51 s (648 k-points, 5 steps) on 4 vCPUs (Intel Xeon).", "r²SCAN single point with band energies (13 atoms, 256 k-points, bands at 145 k-points): 42 s on 4 vCPUs (Intel Xeon 6975P-C).", "Together these used 42 vCPU-minutes."]}}